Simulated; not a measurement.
{"formula": "MgAgAu2Zn2", "space_group": "P-3m1", "property": "optical response and colour of a metal", "method": {"name": "r²SCAN", "program": "dft", "known_error": "In our tests on 21 metals, its reflectance near 633 nm missed the measured one by 4 percentage points in the median, but by 19 to 28 in copper, TiN and AuAl₂, and in an earlier test by 38 in VN."}, "notes": ["The spectrum is that of independent particles, without local fields or spin–orbit coupling. The free electrons' damping isn't calculated, but taken as 0.1 eV. The transitions between bands are smeared by 0.1 eV, and their lifetimes, which would smooth peaks and dips, are left out.", "A reflectance is a flat surface's at normal incidence, and the colour is that of its mirror reflection in daylight. They and ε are means over polarisations. The film is free-standing and has that mean ε, and the sunlight is AM1.5G. The sphere is far smaller than the wavelength, and a value for a range is a mean over photon energy.", "r²SCAN puts the filled d bands of Au too high, so any transitions from them begin too low, in a true metal by some tenths of an eV.", "The lowest plasmon is taken as the first energy at which ε₁ rises through zero with an ε₂ under 2, or under 5 if that zero is sharp. The strongest peak of energy loss can lie far higher. Over 8 eV ε₁ often grazes zero, so the plasmon can be many eV wide, and another zero could have counted. Its energy hasn't been tested against measurement."], "structure": {"cell": {"a": 4.493, "c": 5.632}, "sites": [["Mg", "1a", 0, 0, 0], ["Ag", "1b", 0, 0, 0.5], ["Au", "2d", "1/3", "2/3", 0.2329], ["Zn", "2d", "1/3", "2/3", 0.7233]], "relaxed_in": "r²SCAN", "starting_structure": "a calculated one from the Alexandria database"}, "values": {"unscreened_plasma_energy_of_free_electrons_eV": 8.04, "least_unscreened_plasma_energy_over_polarisations_eV": 7.36, "polarisation_of_plasmon_and_onset": "across c", "lowest_plasmon_eV": 11.11, "interband_onset_eV": null, "reflectance_percent": {"450 nm": 71, "550 nm": 83, "633 nm": 86, "650 nm": 86}, "permittivity_at_633_nm": {"ε1": -24, "ε2": 10}, "interband_ε2": {"0.5 eV": 62, "0.75 eV": 48, "1 eV": 49, "1.25 eV": 38, "1.5 eV": 21, "2 eV": 8.5, "3 eV": 6.3, "5 eV": 3.5}, "plasmonic_quality_−ε1/ε2_at_633_nm": 2.4, "colour_CIELAB": {"L*": 93, "a*": 0, "b*": 8, "C*": 8}, "sunlight_absorbed_by_an_opaque_piece_percent": 17, "daylight_through_a_10_nm_film_percent": 32, "width_of_hyperbolic_range_eV": 0.0, "absorption_of_a_small_sphere_in_water_um2_per_um3": {"400 to 700 nm": 16, "700 to 1350 nm": 1.6}, "mean_interband_ε2_from_800_to_2500_nm": 43}, "ground_state": {"method": "r²SCAN", "program": "dft", "energy_above_hull_meV_per_atom": 0, "magnetic_order": "none"}, "notes_on_the_results": {"notes": ["The free electrons' plasma energy is 8.04 eV (8.4 across c and 7.4 along c). The plasmon is given for light polarised across c, where the crystal conducts best. That polarisation's ε₁ first rises through zero at 7.40 eV, but with an ε₂ of 2.3 that is too damped to count as a plasmon. With such a loss a zero counts only if its width is under a fifth of its energy, and this one's width is 4.92 eV. The lowest zero that is sharp, or has little loss, is the plasmon at 11.11 eV.", "For light polarised across c, the ε₂ of the transitions between bands is already over 1 at 0.3 eV, the lowest energy that is looked at, so no onset is given. A clear window, in which it stays under 1 just above the plasmon, is looked for only where the plasmon lies under 5 eV.", "At 633 nm, depending on the polarisation, it reflects 85% across c and 88% along c, a contrast of 3 points.", "The absorption of a small sphere of it in water has no strong, clear peak between 0.5 and 5 eV, but rises to 133 μm² per μm³ by 5 eV. The sphere's plasmon needs ε₁ near −3.5 and a small ε₂.", "From 7.31 eV to 7.40 eV, ε₁ is negative for one polarisation and positive for another. But to count as hyperbolic it has to be larger in size than ε₂ in both, and no such range is 0.05 eV wide. Within that stretch it comes nearest at 7.35 eV, where ε is −0.05 + 2.3i across c and 0.05 + 2.1i along c."]}, "run_times": {"this_property": ["r²SCAN single point with independent-particle optics (6 atoms, 800 k-points, 77 bands, k·p interpolation between the k-points): 51 s on 4 vCPUs (AMD EPYC)."]}}